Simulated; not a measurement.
{"formula": "C7H9N3O4", "space_group": "P-1", "property": "spin–orbit splittings at the band edges", "method": {"name": "r²SCAN with spin–orbit coupling", "program": "dft", "known_error": "In our tests on 11 semiconductors with no atom heavier than tellurium, r²SCAN's split-off energies were typically 5% under the measured ones (in Carrier and Wei, arXiv:cond-mat/0403409), while its gaps are usually too narrow, and its spin splittings have had only one test against measurement (Sakano et al., arXiv:1205.3005)."}, "notes": ["The bands, and so the gap, were made self-consistent with spin–orbit coupling, with no atom moved.", "The crystal has an inversion, which with time reversal keeps every level twofold, so no band's spins are split.", "Coordinates of k are in the reciprocal axes of the conventional cell.", "The remaining notes are on the crystal's structure and ground state.", "In a crystal of molecules, the gap in r²SCAN+rVV10 was typically 35 to 45% narrower than by G₀W₀ in our tests."], "structure": {"cell": {"a": 3.55, "b": 10.038, "c": 11.602, "alpha": 98.87, "beta": 93.16, "gamma": 98.3}, "sites": [["C", "2i", 0.0061, 0.236, 0.4605], ["C", "2i", 0.089, 0.9269, 0.716], ["C", "2i", 0.1118, 0.1697, 0.2249], ["C", "2i", 0.1395, 0.8948, 0.5991], ["C", "2i", 0.1969, 0.3345, 0.4024], ["C", "2i", 0.2504, 0.3019, 0.2856], ["C", "2i", 0.3399, 0.6893, 0.0636], ["H", "2i", 0.2064, 0.0266, 0.7645], ["H", "2i", 0.1847, 0.8253, 0.1953], ["H", "2i", 0.1622, 0.5987, 0.2024], ["H", "2i", 0.2913, 0.9698, 0.5541], ["H", "2i", 0.3235, 0.2095, 0.0812], ["H", "2i", 0.2972, 0.4363, 0.4489], ["H", "2i", 0.241, 0.8848, 0.063], ["H", "2i", 0.3577, 0.4958, 0.0917], ["H", "2i", 0.4066, 0.3766, 0.241], ["O", "2i", 0.0989, 0.3834, 0.636], ["O", "2i", 0.1658, 0.1313, 0.1132], ["O", "2i", 0.2413, 0.8158, 0.3703], ["O", "2i", 0.4589, 0.6707, 0.9627], ["N", "2i", 0.0473, 0.73, 0.4183], ["N", "2i", 0.2745, 0.8136, 0.1137], ["N", "2i", 0.2842, 0.5874, 0.1254]], "relaxed_in": "r²SCAN+rVV10", "starting_structure": "a measured one from the Crystallography Open Database"}, "values": {"r²SCAN_gap_without_the_coupling_eV": 2.15, "r²SCAN_gap_with_the_coupling_eV": 2.15, "valence_top_at": "zone-boundary point k = (0, 0.5, −0.5)", "conduction_bottom_at": "zone-boundary point k = (0.5, 0, −0.5)", "valence_spin_splitting_meV": 0, "valence_spin_splitting_coefficient_α_eV_Å": 0, "conduction_spin_splitting_meV": 0, "conduction_spin_splitting_coefficient_α_eV_Å": 0}, "ground_state": {"method": "r²SCAN+rVV10", "program": "dft", "energy_above_hull_meV_per_atom": 275, "magnetic_order": "none"}, "notes_on_the_results": {"notes": ["Without the coupling, neither edge is a threefold level that lies clear of the other bands, so no split-off energy is given.", "The remaining notes are on the crystal's structure and ground state.", "Its volume ends 9% smaller than in the measured structure from which it began. The calculation leaves out thermal and zero-point expansion."]}, "run_times": {"this_property": ["r²SCAN single point, 2 runs (46 atoms): 6 s (24 k-points) and 15 s (126 k-points) on 16 vCPUs (AMD EPYC).", "r²SCAN single point with band energies, 2 runs (46 atoms, 24 k-points): 12 s (bands at 66 k-points) and 16 s (bands at 100 k-points) on 16 vCPUs (AMD EPYC).", "r²SCAN+SOC single point with band energies (46 atoms, 24 k-points, with a search for the band edges over many further k-points): 25 s on 16 vCPUs (AMD EPYC).", "Together these used 20 vCPU-minutes."]}}